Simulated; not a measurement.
{"formula": "YbI2", "space_group": "P-3m1", "property": "spin–orbit splittings at the band edges", "method": {"name": "r²SCAN with spin–orbit coupling", "program": "dft", "known_error": "In our tests on 11 semiconductors with no atom heavier than tellurium, r²SCAN's split-off energies were typically 5% under the measured ones (in Carrier and Wei, arXiv:cond-mat/0403409), while its gaps are usually too narrow, and its spin splittings have had only one test against measurement (Sakano et al., arXiv:1205.3005)."}, "notes": ["The bands, and so the gap, were made self-consistent with spin–orbit coupling, with no atom moved.", "The crystal has an inversion, which with time reversal keeps every level twofold, so no band's spins are split.", "The remaining notes are on the crystal's structure and ground state.", "r²SCAN binds trivalent Yb too weakly, by about 0.6 eV for each Yb atom beyond its usual error, and divalent YbCl₂ by 0.4, in our tests against measurement.", "r²SCAN puts ytterbium's filled 4f states too high, so the real gap may be much wider than r²SCAN's.", "The ground state's two gaps alone don't show whether spin–orbit coupling has inverted the bands.", "With spin–orbit coupling a gap in r²SCAN+rVV10 is usually too narrow, unless the bands are inverted, so it needn't be nearer the real one than the gap without."], "values": {"r²SCAN_gap_without_the_coupling_eV": 0.88, "r²SCAN_gap_with_the_coupling_eV": 0.37, "valence_top_at": "Γ", "conduction_bottom_at": "M", "valence_spin_splitting_meV": 0, "valence_spin_splitting_coefficient_α_eV_Å": 0, "conduction_spin_splitting_meV": 0, "conduction_spin_splitting_coefficient_α_eV_Å": 0}, "structure": {"cell": {"a": 4.402, "c": 6.983}, "sites": [["Yb", "1a", 0, 0, 0], ["I", "2d", "1/3", "2/3", 0.256]], "relaxed_in": "r²SCAN+rVV10", "starting_structure": "a calculated one from the Materials Project"}, "ground_state": {"method": "r²SCAN+rVV10", "program": "dft", "energy_above_hull_meV_per_atom": 0, "magnetic_order": "none"}, "notes_on_the_results": {"notes": ["Without the coupling, neither edge is a threefold level that lies clear of the other bands, so no split-off energy is given."]}, "run_times": {"this_property": ["r²SCAN single point, 2 runs (3 atoms): 5 s (100 k-points) and 6 s (450 k-points) on 4 vCPUs (AMD EPYC).", "r²SCAN single point with band energies, 3 runs (3 atoms, 240 k-points): from 4 s (bands at 22 k-points) to 8 s (bands at 142 k-points) on 4 vCPUs (AMD EPYC), summing to 16 s.", "r²SCAN+SOC single point with band energies (3 atoms, 144 k-points, with a search for the band edges over many further k-points): 26 s on 16 vCPUs (AMD EPYC).", "Together these used 8.7 vCPU-minutes."]}}